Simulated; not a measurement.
{"material": "amorphous Al₇₄Hf₂₆ oxide", "family": "amorphous high-κ oxides", "design": {"base": "Al", "second": "Hf", "second_percent": 26, "third": null, "third_percent": 0, "fourth": null, "fourth_percent": 0, "nitrogen": 0}, "nominal_atomic_percent": {"Al": 28.14, "Hf": 9.89, "O": 61.98}, "method": "One cell of this glass, which learned potentials quenched from the melt and DFT then relaxed. One cell's values scatter about the glass's. Springs kept the hot anions from pairing. So fast a quench leaves more disorder than a real glass has, and the composition may really crystallise or unmix. VASP then calculated the cells in r²SCAN+rVV10 at one k-point, without spin. A cell counts as relaxed if no force is over 0.15 eV/Å. A learned potential proposes how the ions follow a strain or a field, and directions in which it slides are pinned. That can leave one cell's modulus a fifth too high. The moduli are Voigt's averages, an upper bound. Neighbours are counted within 1.32 times the cation's usual distance to its three nearest anions, and their means are over the cations. The mean bond length averages each kind of bond's median. The formation energy is from the elements' crystals and molecules, whose runs had their own cutoff and k-meshes, with no correction. The electrons' responses are plain r²SCAN's. The spectrum is of independent electrons on a finer mesh, with the empty bands raised by HSE06's shift. Tauc's line is fitted where α is 30,000 to 200,000 per cm, and no gap is given where it ends well below the cells' lowest transitions. The index is at 633 nm, from ε∞ in a finite field, with that spectrum's dispersion.", "check_against_measurements": {"summary": "Against measurements on dense films and bulk glasses of oxides and oxynitrides, this method's mean error, and its root-mean-square error in a change, were: density 1% low and 5% (45 cases); Young's modulus 18% low and 21% (29 cases); index 1% high and 3% (34 cases); dielectric constant κ 3% low and 37% (76 cases); Tauc gap 13% low and 23% (31 cases, and 1 with no value). Over amorphous materials of all sorts, they were 1% high and 2% for 50 bond lengths, and 1% high and 13% for 53 coordination numbers. No formation energy or thermal conductivity was compared.", "properties": {"density": {"bar": "met", "least_change_taken_as_resolved": "12%"}, "Young's modulus": {"bar": "missed, with an error in a change of 21% (23% among films), against a bar of 11% and 64% for predicting no change", "least_change_taken_as_resolved": "26%"}, "refractive index": {"bar": "missed, with an error in a change of 4.1% among films, against a bar of 3.5% and 19% for predicting no change", "least_change_taken_as_resolved": "7%"}, "dielectric constant κ": {"bar": "missed, with an error in a change of 37% (45% among films), against a bar of 15% and 90% for predicting no change", "least_change_taken_as_resolved": "57%"}, "Tauc gap": {"bar": "missed, with an error in a change of 23%, against a bar of 9% and 39% for predicting no change", "least_change_taken_as_resolved": "26%"}, "mean bond length": {"bar": "missed, with an error in a change of 2.7% among films, against a bar of 2% and 22% for predicting no change", "least_change_taken_as_resolved": "4%"}, "mean coordination number": {"bar": "missed, with an error in a change of 13% (15% among films), against a bar of 10% and 69% for predicting no change", "least_change_taken_as_resolved": "17%"}}}, "atoms_in_the_cell": {"Al": 28, "Hf": 9, "O": 60}, "density_g_per_cm3": 5.225, "youngs_modulus_gpa": 176.636, "mean_coordination": 5.162, "mean_bond_length_angstrom": 1.905, "formation_energy_ev_per_atom": -3.359, "bulk_modulus_gpa": 136.168, "shear_modulus_gpa": 68.794, "failures": [], "structure_from_the_learned_potential": {"cubic_cell_side_angstrom": 10.186, "positions_angstrom": {"Al": [[8.739, 5.206, 8.024], [8.626, 1.091, 7.199], [7.111, 5.11, 5.364], [1.796, 1.24, 8.116], [2.005, 0.39, 2.964], [4.264, 5.235, 6.554], [6.482, 1.34, 0.311], [1.287, 8.876, 0.676], [6.288, 3.32, 7.847], [1.537, 3.049, 3.711], [5.868, 7.696, 5.174], [4.024, 4.853, 3.928], [9.665, 3.937, 1.297], [9.636, 0.749, 4.314], [9.587, 5.139, 3.75], [7.019, 6.854, 2.187], [3.609, 2.376, 6.091], [7.64, 9.135, 9.875], [4.432, 5.329, 1.346], [6.119, 0.81, 5.715], [7.947, 8.159, 6.753], [2.722, 2.636, 0.581], [9.457, 1.026, 1.321], [0.061, 3.171, 9.142], [0.355, 8.075, 3.624], [7.481, 2.739, 3.081], [7.103, 4.391, 10.174], [0.314, 2.878, 6.381]], "Hf": [[3.919, 9.929, 9.794], [2.285, 5.641, 9.557], [3.775, 8.224, 3.07], [9.426, 6.916, 0.539], [3.356, 9.26, 6.68], [5.601, 6.883, 8.832], [1.251, 5.818, 6.22], [0.488, 8.628, 7.984], [4.613, 1.977, 2.863]], "O": [[7.531, 4.425, 6.904], [7.455, 6.874, 5.52], [1.862, 7.645, 6.795], [8.847, 1.552, 2.931], [6.277, 2.762, 9.566], [7.088, 8.212, 8.379], [4.744, 3.482, 6.871], [6.918, 1.598, 7.156], [1.946, 8.86, 3.733], [0.253, 6.519, 4.522], [4.34, 0.783, 5.781], [3.563, 0.804, 8.134], [3.629, 6.204, 2.735], [0.183, 4.392, 7.525], [8.688, 6.148, 2.43], [4.168, 8.267, 5.078], [2.983, 5.483, 5.271], [0.709, 0.074, 1.72], [6.371, 1.75, 1.983], [8.062, 4.235, 4.156], [3.822, 0.162, 3.107], [2.38, 2.21, 2.279], [2.81, 5.315, 7.721], [0.458, 4.154, 2.705], [1.232, 7.37, 9.623], [4.153, 8.486, 8.357], [8.987, 9.558, 7.185], [9.434, 9.238, 4.252], [7.639, 8.021, 1.058], [9.448, 6.886, 7.32], [5.871, 4.922, 8.785], [1.984, 2.402, 6.678], [0.54, 7.707, 1.883], [10.169, 2.437, 0.611], [5.893, 7.642, 3.317], [1.509, 10.056, 6.894], [8.549, 3.715, 9.108], [9.439, 8.698, 9.712], [5.227, 6.693, 6.899], [1.857, 2.707, 9.246], [3.104, 4.333, 0.662], [3.327, 3.111, 4.412], [0.31, 5.019, 0.112], [5.421, 5.181, 4.95], [6.163, 5.702, 1.114], [5.908, 9.878, 10.068], [0.619, 4.019, 5.049], [3.046, 8.847, 1.153], [4.113, 1.54, 0.657], [1.608, 9.938, 9.392], [6.625, 9.258, 5.817], [4.0, 6.52, 10.15], [10.064, 1.795, 7.992], [7.941, 3.73, 1.531], [1.112, 1.353, 4.17], [8.154, 0.626, 0.196], [9.212, 1.779, 5.68], [8.043, 5.999, 9.513], [4.793, 3.982, 2.542], [6.248, 1.989, 4.356]]}}, "structure_relaxed_by_dft": {"cubic_cell_side_angstrom": 10.183, "positions_angstrom": {"Al": [[8.737, 5.204, 8.017], [8.621, 1.094, 7.202], [7.113, 5.108, 5.357], [1.793, 1.242, 8.106], [2.009, 0.383, 2.952], [4.268, 5.243, 6.558], [6.456, 1.33, 0.313], [1.278, 8.869, 0.672], [6.281, 3.321, 7.841], [1.538, 3.044, 3.705], [5.861, 7.682, 5.182], [4.02, 4.86, 3.928], [9.653, 3.935, 1.303], [9.627, 0.752, 4.31], [9.598, 5.135, 3.754], [7.022, 6.849, 2.189], [3.606, 2.375, 6.083], [7.642, 9.135, 9.874], [4.428, 5.336, 1.349], [6.111, 0.811, 5.709], [7.94, 8.168, 6.746], [2.735, 2.638, 0.58], [9.447, 1.025, 1.317], [0.062, 3.174, 9.142], [0.355, 8.074, 3.625], [7.473, 2.74, 3.078], [7.096, 4.383, 10.165], [0.316, 2.877, 6.382]], "Hf": [[3.904, 9.927, 9.787], [2.284, 5.639, 9.559], [3.78, 8.227, 3.078], [9.423, 6.907, 0.532], [3.352, 9.251, 6.682], [5.607, 6.889, 8.843], [1.249, 5.818, 6.227], [0.489, 8.63, 7.976], [4.612, 1.976, 2.867]], "O": [[7.525, 4.422, 6.896], [7.46, 6.871, 5.525], [1.875, 7.644, 6.801], [8.848, 1.561, 2.926], [6.274, 2.754, 9.557], [7.096, 8.214, 8.376], [4.743, 3.484, 6.858], [6.914, 1.6, 7.151], [1.946, 8.857, 3.742], [0.261, 6.519, 4.517], [4.334, 0.784, 5.772], [3.556, 0.799, 8.125], [3.616, 6.205, 2.735], [0.191, 4.39, 7.528], [8.692, 6.129, 2.418], [4.165, 8.259, 5.083], [2.983, 5.483, 5.273], [0.704, 0.072, 1.712], [6.37, 1.744, 1.983], [8.067, 4.232, 4.152], [3.826, 0.158, 3.113], [2.386, 2.203, 2.271], [2.817, 5.318, 7.724], [0.463, 4.142, 2.703], [1.226, 7.363, 9.625], [4.165, 8.482, 8.361], [8.986, 9.56, 7.184], [9.426, 9.234, 4.251], [7.643, 8.013, 1.058], [9.461, 6.874, 7.32], [5.855, 4.92, 8.775], [1.985, 2.402, 6.673], [0.537, 7.703, 1.885], [10.153, 2.436, 0.609], [5.893, 7.635, 3.32], [1.5, 10.058, 6.889], [8.545, 3.716, 9.1], [9.446, 8.706, 9.718], [5.237, 6.699, 6.899], [1.857, 2.694, 9.25], [3.101, 4.335, 0.668], [3.323, 3.11, 4.408], [0.312, 5.005, 0.11], [5.424, 5.195, 4.944], [6.158, 5.709, 1.107], [5.902, 9.855, 10.074], [0.617, 4.021, 5.05], [3.036, 8.857, 1.161], [4.126, 1.536, 0.656], [1.619, 9.923, 9.381], [6.616, 9.256, 5.817], [3.996, 6.525, 10.15], [10.065, 1.797, 7.989], [7.926, 3.73, 1.527], [1.107, 1.35, 4.157], [8.141, 0.63, 0.195], [9.21, 1.78, 5.681], [8.03, 6.0, 9.504], [4.796, 3.988, 2.542], [6.249, 1.994, 4.358]]}}, "run_times": ["melt and quench on the learned potential PET-MAD-S 1.6 (with VASP's single points, to correct its pressure), 6 runs (97 to 100 atoms): 5,153 to 7,030 s each on 4 vCPUs (AMD EPYC).", "r²SCAN+rVV10 relaxation in VASP, 6 runs (97 to 100 atoms): 212 to 394 s each on 16 vCPUs (AMD EPYC, Intel Xeon).", "r²SCAN response to a field in VASP, 4 runs (100 atoms): 633 to 952 s each on 16 vCPUs (AMD EPYC, Intel Xeon).", "r²SCAN+rVV10 force constants in VASP, 4 runs (100 atoms): 414 to 661 s each on 16 vCPUs (AMD EPYC, Intel Xeon).", "r²SCAN+rVV10 elastic constants in VASP, 6 runs (97 to 100 atoms): 595 to 1,311 s each on 16 vCPUs (AMD EPYC).", "HSE06 levels in VASP, 4 runs (100 atoms): 147 to 267 s each on 16 vCPUs (AMD EPYC, Intel Xeon).", "r²SCAN optical spectrum in VASP, 4 runs (100 atoms): 359 to 614 s each on 16 vCPUs (AMD EPYC, Intel Xeon)."]}